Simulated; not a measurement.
{"formula": "Gd2Ag2SeS3", "space_group": "Cm", "property": "band gap", "method": {"name": "HSE06, without phonons or spin–orbit coupling", "program": "dft", "known_error": "In our tests on 80 compounds of Cu or Ag, HSE06 missed the measured gap by 0.35 eV on average, and was usually too narrow."}, "notes": ["Whether the gap is direct is judged in the zone of the magnetic cell, which is twice as large as the crystal's primitive cell and folds its bands.", "HSE06 with spin–orbit coupling isn't set up here for magnets.", "The remaining notes are on the crystal's structure and ground state.", "r²SCAN can choose the wrong magnetic order, or give one to a crystal that really has none."], "values": {"band_gap_eV": 2.03, "gap_type": "direct", "least_direct_gap_eV": 2.03, "band_gap_with_spin_orbit_eV": null}, "structure": {"cell": {"a": 9.518, "b": 9.276, "c": 4.189, "beta": 90.95}, "sites": [["Ag", "4b", 0, 0.2504, 0], ["Gd", "2a", 0.2549, 0, 0.2551], ["Gd", "2a", 0.7401, 0, 0.7887], ["Se", "2a", 0.9508, 0, 0.2967], ["S", "2a", 0.5471, 0, 0.2756], ["S", "4b", 0.2483, 0.1999, 0.7597]], "relaxed_in": "r²SCAN", "starting_structure": "a calculated one from the Open Quantum Materials Database"}, "ground_state": {"method": "r²SCAN", "program": "dft", "energy_above_hull_meV_per_atom": 24, "band_gap_eV": 1.51, "magnetic_order": "antiferromagnetic"}, "run_times": {"this_property": ["HSE06 single point with band energies (16 atoms, 30 k-points, bands at 5 k-points, spin-polarised): 56 s on 16 vCPUs (AMD EPYC)."]}}